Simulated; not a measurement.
{"formula": "Mg3ZnTe4", "space_group": "P-43m", "property": "point defect", "of": {"defect": "Li on Zn's site"}, "method": {"name": "HSE06 supercell at one k-point, with the atoms held where r²SCAN+rVV10 left them after a search in PBEsol, and corrected for its size", "program": "VASP 6.6.1, with our DFT code for the band gap and the permittivities, and pydefect 0.10.1 for the correction", "known_error": "Only two deep acceptors' levels were checked, which were 0.06 and 0.13 eV deeper than measured; it binds localised holes less deeply than our study in r²SCAN, by up to 2 eV in the widest gaps."}, "notes": ["This Li has no valence electron left to give once the defect's charge is −1, so at +1 the further holes are on the host's atoms, some of which may have formed a new bond. Only the nearest neighbours are listed, so longer bonds may be left out.", "The remaining notes are on the crystal's structure and ground state.", "The gap in r²SCAN+rVV10 is typically 20 to 30% too narrow, by our tests.", "With spin–orbit coupling a gap in r²SCAN+rVV10 is usually too narrow, so it needn't be nearer the real one than the gap without."], "caution": "Some of these results are doubtful; see the notes after them.", "structure": {"cell": {"a": 6.351}, "sites": [["Mg", "3c", 0, 0.5, 0.5], ["Zn", "1a", 0, 0, 0], ["Te", "4e", 0.242, 0.242, 0.242]], "relaxed_in": "r²SCAN+rVV10", "starting_structure": "a calculated one from the Alexandria database"}, "values": {"host_band_gap_eV": 2.82, "stable_charges": null, "transition_levels": [{"charges": "+1/0", "above_valence_band_eV": null, "below_conduction_band_eV": null}, {"charges": "0/-1", "above_valence_band_eV": null, "below_conduction_band_eV": null}]}, "ground_state": {"method": "r²SCAN+rVV10", "program": "our DFT code", "energy_above_hull_meV_per_atom": 15, "magnetic_order": "none"}, "notes_on_the_results": {"notes": ["Charges from +1 to −1 were calculated, in a supercell of 48 atoms whose images lie 11.0 Å apart. There, at one k-point, VASP relaxed seven defect structures with PBEsol, and then, with r²SCAN+rVV10, the best at each charge that the defect held. A relaxation stops, often at its first step in the second functional, once it is predicted to gain under 4 meV more in the first or 8 meV in the second, and that gain is counted. One that runs out of steps may have up to 50 meV left. The size correction (after Kumagai and Oba) uses a static permittivity of 8.0.", "VASP then ran HSE06 on four of the defect's structures and on the perfect cell, with the atoms held. Those are the states that were stable in r²SCAN or might become so, and the hybrid hasn't tested any other charge. The valence-band top is the perfect cell's highest level, moved by r²SCAN's step from its k-point to the true top, and the gap of 2.8 eV is HSE06's by our DFT code. These values leave out spin–orbit coupling, which narrows the ground state's gap by 0.26 eV.", "As the Fermi level rises through the gap, the defect's charge seems to go from +1 to 0, then −1. (+1/0) isn't settled: at a charge of 0, the study in r²SCAN traps its hole, and the hybrid binds it less than that study does, and by under 0.6 eV if at all, on a structure from that study. The charge of +1 may not be stable at all, since the state at a charge of 0 may lie lower. (0/−1) isn't settled: at a charge of 0, the study in r²SCAN traps its hole, and the hybrid binds it less than that study does, and by under 0.6 eV if at all, on a structure from that study. Whatever that state's energy, the charges +1 and −1 cross 0.15 eV above the valence-band top and 2.67 eV below the conduction-band bottom, so the acceptor level is at least that deep.", "Counting from the valence-band top, the study from r²SCAN+rVV10's energies, in the same gap, has (0/−1) at 0.48 eV.", "At a charge of −1, it has 4 Te at 2.74 Å, where Zn had 4 Te at 2.66 Å. At a charge of +1, it has 4 Te at 2.62 to 2.83 Å, where Zn had 4 Te at 2.66 Å, and lies 0.7 Å off the site, and 2 Te atoms have moved 0.8 Å off their sites.", "The study in r²SCAN traps a hole 0.48 eV from the valence-band top, at a charge of 0. Methods can differ by half an eV or more on such a carrier, even on one structure.", "These further numbers aren't settled. A state at a charge of 0 isn't counted, since a carrier is bound less than in the study in r²SCAN. If it is counted, then by HSE06's own states, at +1, 0 and −1, the metastable (0/−1) lies 0.14 eV above the valence-band top.", "No starting structure put a second hole into the first one's distortion, so a state with two may lie lower than any here, which would deepen its level or add one.", "HSE06 often makes so wide a gap too narrow, by a few tenths of an eV or, in the widest, by over 2 eV, so levels may lie further from one edge or both than is given, and one just inside the true gap may be missed."]}, "run_times": {"this_property": ["Our DFT code, r²SCAN single point, 2 runs (8 atoms): 4 s (32 k-points) and 30 s (256 k-points) on 4 vCPUs (Intel Xeon).", "Our DFT code, r²SCAN single point with band energies, 3 runs (8 atoms): from 7 s (32 k-points, bands at 4 k-points) to 11 s (32 k-points, bands at 19 k-points) on 4 vCPUs (Intel Xeon), summing to 25 s.", "Our DFT code, HSE06 single point (8 atoms, 32 k-points): 23 s on 16 vCPUs (Intel Xeon).", "Our DFT code, r²SCAN DFPT Γ-point phonons, permittivity and Born charges with their ground state (8 atoms, 54 k-points, 96-point k-mesh for the field's response in a reduced basis): 14 min on 4 vCPUs (Intel Xeon).", "pydefect, finite-size charge corrections, 14 runs: 2 to 3 s each on 4 vCPUs (Intel Xeon), summing to 30 s.", "Its runs, timed or not, include those on the perfect crystal, and the semilocal search for the defect's structures."]}}